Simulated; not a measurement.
{"material": "amorphous Si₅₄B₄₆ oxynitride with 39% N", "family": "silicate glasses and oxynitrides", "design": {"base": "Si", "second": "B", "second_percent": 46, "third": null, "third_percent": 0, "fourth": null, "fourth_percent": 0, "nitrogen": 39}, "nominal_atomic_percent": {"B": 18.54, "N": 23.28, "O": 36.41, "Si": 21.76}, "method": "One cell of this glass, which learned potentials quenched from the melt and DFT then relaxed. One cell's values scatter about the glass's. Springs kept the hot anions from pairing. So fast a quench leaves more disorder than a real glass has, and the composition may really crystallise or unmix. VASP then calculated the cells in r²SCAN+rVV10 at one k-point, without spin. A cell counts as relaxed if no force is over 0.15 eV/Å. A learned potential proposes how the ions follow a strain or a field, and directions in which it slides are pinned. That can leave one cell's modulus a fifth too high. The moduli are Voigt's averages, an upper bound. Neighbours are counted within 1.32 times the cation's usual distance to its three nearest anions, and their means are over the cations. The mean bond length averages each kind of bond's median. The formation energy is from the elements' crystals and molecules, whose runs had their own cutoff and k-meshes, with no correction. The electrons' responses are plain r²SCAN's. The spectrum is of independent electrons on a finer mesh, with the empty bands raised by HSE06's shift. Tauc's line is fitted where α is 30,000 to 200,000 per cm, and no gap is given where it ends well below the cells' lowest transitions. The index is at 633 nm, from ε∞ in a finite field, with that spectrum's dispersion.", "check_against_measurements": {"summary": "Against measurements on dense films and bulk glasses of oxides and oxynitrides, this method's mean error, and its root-mean-square error in a change, were: density 1% low and 5% (45 cases); Young's modulus 18% low and 21% (29 cases); index 1% high and 3% (34 cases); dielectric constant κ 3% low and 37% (76 cases); Tauc gap 13% low and 23% (31 cases, and 1 with no value). Over amorphous materials of all sorts, they were 1% high and 2% for 50 bond lengths, and 1% high and 13% for 53 coordination numbers. No formation energy or thermal conductivity was compared.", "properties": {"density": {"bar": "met", "least_change_taken_as_resolved": "12%"}, "Young's modulus": {"bar": "missed, with an error in a change of 21% (23% among films), against a bar of 11% and 64% for predicting no change", "least_change_taken_as_resolved": "26%"}, "refractive index": {"bar": "missed, with an error in a change of 4.1% among films, against a bar of 3.5% and 19% for predicting no change", "least_change_taken_as_resolved": "7%"}, "dielectric constant κ": {"bar": "missed, with an error in a change of 37% (45% among films), against a bar of 15% and 90% for predicting no change", "least_change_taken_as_resolved": "45%"}, "Tauc gap": {"bar": "missed, with an error in a change of 23%, against a bar of 9% and 39% for predicting no change", "least_change_taken_as_resolved": "26%"}, "mean bond length": {"bar": "missed, with an error in a change of 2.7% among films, against a bar of 2% and 22% for predicting no change", "least_change_taken_as_resolved": "4%"}, "mean coordination number": {"bar": "missed, with an error in a change of 13% (15% among films), against a bar of 10% and 69% for predicting no change", "least_change_taken_as_resolved": "17%"}}}, "caution": "Some of these results are doubtful; see the notes after them.", "atoms_in_the_cell": {"B": 19, "N": 23, "O": 36, "Si": 21}, "density_g_per_cm3": 2.507, "youngs_modulus_gpa": 123.6, "mean_coordination": 3.525, "mean_bond_length_angstrom": 1.57, "formation_energy_ev_per_atom": -1.998, "static_dielectric_constant": 5.292, "refractive_index": 1.708, "tauc_gap_ev": 4.94, "bulk_modulus_gpa": 87.961, "shear_modulus_gpa": 48.823, "electronic_dielectric_constant": 2.86, "hse06_gap_between_levels_at_gamma_ev": 4.945, "failures": [], "structure_from_the_learned_potential": {"cubic_cell_side_angstrom": 10.373, "positions_angstrom": {"B": [[7.496, 3.492, 4.182], [0.046, 4.676, 2.376], [0.584, 2.29, 2.583], [0.37, 5.755, 4.464], [3.979, 1.943, 4.952], [6.523, 5.075, 2.122], [4.093, 4.437, 2.215], [10.194, 7.124, 2.525], [1.239, 7.621, 9.068], [2.615, 3.185, 3.815], [4.67, 2.557, 0.738], [3.029, 3.845, 10.169], [1.104, 10.217, 8.847], [8.405, 9.461, 5.324], [8.496, 8.395, 3.312], [0.576, 6.112, 0.412], [4.848, 2.537, 7.053], [7.263, 6.647, 0.221], [7.778, 6.001, 2.968]], "N": [[3.517, 2.181, 7.635], [3.765, 3.625, 1.05], [1.79, 6.658, 8.122], [2.011, 2.803, 9.901], [7.954, 7.123, 3.908], [9.549, 9.697, 6.122], [0.636, 8.899, 8.616], [0.196, 3.426, 1.723], [7.438, 6.048, 1.541], [8.309, 9.734, 3.894], [1.345, 8.246, 6.002], [3.109, 7.103, 4.169], [2.747, 2.752, 5.181], [0.425, 7.042, 3.817], [1.601, 9.73, 4.023], [4.668, 9.12, 5.512], [5.419, 6.525, 4.721], [9.511, 7.153, 7.409], [0.018, 5.96, 1.707], [1.959, 2.147, 2.956], [3.429, 4.391, 3.523], [7.326, 4.605, 3.248], [8.446, 1.949, 7.453]], "O": [[0.007, 4.637, 3.766], [0.747, 5.027, 10.011], [7.453, 3.787, 5.51], [0.15, 0.795, 8.648], [4.484, 6.758, 8.412], [5.732, 10.112, 1.05], [4.373, 1.666, 10.102], [8.282, 9.582, 8.44], [6.448, 0.467, 6.972], [5.893, 2.359, 1.324], [3.387, 4.706, 9.192], [1.011, 7.342, 0.01], [5.943, 3.139, 7.661], [10.081, 1.355, 3.054], [7.062, 6.375, 6.821], [3.498, 5.323, 6.409], [8.071, 6.34, 9.52], [8.026, 0.803, 1.589], [5.193, 5.202, 2.001], [5.552, 8.97, 8.222], [7.721, 2.17, 3.825], [7.277, 8.662, 5.896], [5.048, 2.255, 5.715], [3.114, 10.228, 1.842], [2.386, 0.162, 9.171], [1.589, 0.664, 6.415], [7.014, 1.128, 9.584], [0.764, 2.924, 7.22], [3.971, 8.507, 0.067], [6.201, 7.442, 10.354], [8.378, 4.498, 7.777], [4.852, 8.478, 2.747], [9.682, 2.956, 9.559], [4.003, 0.993, 3.992], [9.351, 8.184, 2.237], [0.693, 5.603, 5.781]], "Si": [[4.401, 9.307, 1.435], [9.969, 2.228, 8.146], [3.035, 1.643, 9.202], [2.6, 0.544, 3.222], [3.268, 5.81, 7.989], [6.919, 7.01, 5.333], [3.867, 5.688, 4.812], [9.531, 8.862, 7.718], [5.756, 9.406, 6.659], [8.258, 6.102, 7.915], [4.569, 8.025, 4.288], [0.742, 6.881, 6.798], [7.553, 0.654, 8.155], [6.66, 1.002, 0.766], [2.102, 2.206, 6.607], [0.882, 9.838, 5.634], [7.489, 3.329, 7.06], [8.51, 0.939, 3.113], [1.724, 8.008, 4.355], [0.546, 3.467, 0.052], [5.041, 7.931, 9.347]]}}, "structure_relaxed_by_dft": {"cubic_cell_side_angstrom": 10.389, "positions_angstrom": {"B": [[7.516, 3.493, 4.199], [0.028, 4.676, 2.357], [0.563, 2.302, 2.581], [0.374, 5.759, 4.448], [4.009, 1.933, 4.943], [6.545, 5.056, 2.138], [4.083, 4.469, 2.211], [10.205, 7.124, 2.51], [1.263, 7.638, 9.09], [2.603, 3.205, 3.818], [4.682, 2.611, 0.724], [3.016, 3.86, 10.16], [1.106, 10.228, 8.869], [8.407, 9.484, 5.347], [8.506, 8.401, 3.333], [0.615, 6.117, 0.42], [4.869, 2.514, 7.06], [7.275, 6.652, 0.241], [7.786, 6.008, 2.984]], "N": [[3.539, 2.151, 7.63], [3.775, 3.681, 1.023], [1.791, 6.674, 8.125], [2.022, 2.786, 9.918], [7.969, 7.127, 3.937], [9.555, 9.714, 6.143], [0.636, 8.908, 8.644], [0.183, 3.424, 1.709], [7.461, 6.051, 1.558], [8.318, 9.744, 3.915], [1.32, 8.255, 5.995], [3.117, 7.144, 4.179], [2.784, 2.751, 5.177], [0.442, 7.037, 3.79], [1.602, 9.752, 4.033], [4.674, 9.166, 5.53], [5.417, 6.561, 4.748], [9.522, 7.164, 7.426], [0.003, 5.962, 1.686], [1.933, 2.158, 2.975], [3.398, 4.422, 3.515], [7.361, 4.587, 3.251], [8.473, 1.947, 7.462]], "O": [[0.002, 4.636, 3.755], [0.829, 5.024, 10.048], [7.492, 3.803, 5.53], [0.15, 0.798, 8.674], [4.475, 6.76, 8.45], [5.708, 10.161, 1.048], [4.386, 1.7, 10.114], [8.297, 9.595, 8.466], [6.468, 0.456, 7.008], [5.906, 2.399, 1.317], [3.385, 4.662, 9.135], [1.079, 7.35, 0.027], [5.964, 3.133, 7.661], [10.076, 1.363, 3.056], [7.068, 6.384, 6.849], [3.499, 5.349, 6.402], [8.082, 6.361, 9.543], [8.009, 0.797, 1.613], [5.212, 5.202, 2.073], [5.557, 8.977, 8.253], [7.72, 2.158, 3.864], [7.273, 8.67, 5.913], [5.075, 2.219, 5.72], [3.089, 10.246, 1.836], [2.396, 0.158, 9.185], [1.583, 0.659, 6.422], [7.038, 1.143, 9.611], [0.778, 2.919, 7.212], [3.977, 8.517, 0.083], [6.2, 7.43, 10.379], [8.394, 4.508, 7.799], [4.849, 8.522, 2.761], [9.712, 2.983, 9.551], [4.014, 1.007, 3.954], [9.349, 8.183, 2.248], [0.689, 5.618, 5.775]], "Si": [[4.39, 9.339, 1.444], [10.003, 2.228, 8.149], [3.053, 1.638, 9.205], [2.583, 0.555, 3.22], [3.265, 5.815, 7.985], [6.93, 7.013, 5.354], [3.867, 5.717, 4.805], [9.548, 8.876, 7.741], [5.763, 9.42, 6.686], [8.27, 6.114, 7.941], [4.575, 8.065, 4.308], [0.735, 6.888, 6.803], [7.579, 0.66, 8.183], [6.657, 1.024, 0.774], [2.123, 2.199, 6.595], [0.87, 9.851, 5.643], [7.516, 3.331, 7.077], [8.509, 0.935, 3.136], [1.714, 8.023, 4.352], [0.562, 3.462, 0.045], [5.042, 7.934, 9.374]]}}, "notes_on_the_results": {"known_limit": "Over the 6 cells of amorphous Si₅₄B₄₆ oxynitride with 39% N, 8 of the 111 B atoms have only two neighbours. The learned potential's fast quench often leaves such atoms, so boron's coordination here, and the properties that depend on it, needn't be a real glass's."}, "run_times": ["melt and quench on the learned potential PET-MAD-S 1.6 (with VASP's single points, to correct its pressure), 5 runs (99 to 102 atoms): 2,844 to 7,514 s each on 4 vCPUs (AMD EPYC, Intel Xeon).", "r²SCAN+rVV10 relaxation in VASP, 6 runs (97 to 102 atoms): 177 to 401 s each on 16 vCPUs (AMD EPYC, Intel Xeon).", "r²SCAN response to a field in VASP, 4 runs (97 to 102 atoms): 902 to 1,604 s each on 16 vCPUs (AMD EPYC).", "r²SCAN response to a field in VASP (again, by damped steps, as the Born charges had missed their sum rule), 2 runs (99 to 102 atoms): 2,231 to 2,443 s each on 16 vCPUs (AMD EPYC).", "r²SCAN+rVV10 force constants in VASP, 4 runs (97 to 102 atoms): 377 to 909 s each on 16 vCPUs (AMD EPYC, Intel Xeon).", "r²SCAN+rVV10 elastic constants in VASP, 6 runs (97 to 102 atoms): 676 to 924 s each on 16 vCPUs (AMD EPYC, Intel Xeon).", "HSE06 levels in VASP, 4 runs (97 to 102 atoms): 93 to 109 s each on 16 vCPUs (AMD EPYC, Intel Xeon).", "r²SCAN optical spectrum in VASP, 4 runs (97 to 102 atoms): 452 to 1,156 s each on 16 vCPUs (AMD EPYC).", "melt and quench on the learned potential PET-MAD-S 1.6 (97 atoms): 3,846 s on 4 vCPUs (Intel Xeon)."]}